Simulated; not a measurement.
{"material": "P4/nmm CuMnAs(001) on Pm-3n Nb₃Te(100)", "family": "joints between two conductors", "design": {"substrate": "Nb3Te", "film": "CuMnAs", "fit": 1}, "method": "One abrupt interface between two stoichiometric slabs in vacuum, at 0 K, with the film strained to the substrate. Indices are on the axes of each space group's standard setting. Each crystal was relaxed beforehand in r²SCAN+rVV10 in VASP. The learned potential PET-MAD ranked its faces and endings, and with D3 chose the arrangement, and but for magnetic metals and some other magnets set the film's thinning and inner displacements and each slab's far face, which DFT holds as they are. r²SCAN+rVV10 in our DFT code (PAW, 480 eV, dipole correction) relaxed up to 6 Å on each side of the interface, and the same atoms of each slab alone, for up to three pairs of endings. The values are those of the pair with the highest work of separation less the cost of its two cuts, which is the potential's less what the bare slabs gain in DFT.", "check_against_measurements": {"summary": "The works were compared with published values for 30 pairs. The 6 pairs of solid elements, whose values rest on estimated surface energies, were 0.27 J/m² off (root mean square), but the 24 of a metal on a carbide, nitride or boride, mostly measured as liquid drops and then raised by 28% (the median by which the solid metals' calculated surface energies exceed their liquids' measured surface tensions), were 1.3 J/m² too high on average, and their differences hardly beat predicting none (1.15 against 1.26 J/m²). The work functions of 41 faces, nearly all of elements, were 0.31 eV off, and 0.11 eV too low on average. Works between other compounds, and the distance, are unchecked. About a fifth of the library was added after this comparison: most of its magnets, ordered alloys and semimetals, every crystal of over 24 atoms, and those with Pr, Nd or a noble gas.", "properties": {"work of separation": {"bar": "missed, with an error in a change of 1.18 J/m², against a bar of 0.45 and 1.44 for predicting no change", "least_change_taken_as_resolved": "1.45 J/m²"}, "contact potential": {"bar": "missed, with an error in a change of 0.41 eV, against a bar of 0.30 and 0.82 for predicting no change", "least_change_taken_as_resolved": "0.45 eV"}}}, "warnings": ["r²SCAN often makes a magnetic metal's moments too large, as it may CuMnAs's.", "Nothing tests how far the two crystals would react in time, or whether this interface could be grown. Other faces, endings or oxygen contents can give very different values."], "substrate": {"formula": "Nb3Te", "space_group": "Pm-3n", "lattice_lengths_A": [5.254, 5.254, 5.254], "face": "(100)", "cells_in_the_ending": 1, "outer_planes_before_relaxing": "Nb₂Te, Nb at 1.3 Å, Nb₂Te at 2.6 Å", "on_the_relaxed_bare_face": "each element's outermost atom lies at a depth of 0.0 Å for Te and 0.4 Å for Nb", "bare_work_function_eV": 3.86}, "film": {"formula": "CuMnAs", "space_group": "P4/nmm", "lattice_lengths_A": [3.777, 3.777, 6.269], "face": "(001)", "cells_in_the_ending": 1, "outer_planes_before_relaxing": "Cu₂, As at 1.7 Å, Mn at 2.1 Å", "on_the_relaxed_bare_face": "each element's outermost atom lies at a depth of 0.0 Å for Cu, 1.6 Å for As and 2.0 Å for Mn", "space_group_note": "The group is that without the spins. The cell was relaxed in a magnetic order of lower symmetry.", "note": "The lattice lengths are the unstrained crystal's, and the bare levels the strained film's.", "bare_work_function_eV": 4.87}, "fit": "2 cells of CuMnAs(001) on 1 of Nb₃Te(100), with [1-10] along [010], in 27.6 Å² and 44 atoms; the film is strained by −1.6% and −1.6% in the plane and +1.8% along its normal", "values": {"work_of_separation_J_per_m2": 3.3, "shortest_distance_across_A": 2.64, "contact_potential_eV": 1.01}, "standard_errors": {}, "definitions": {"work_of_separation_J_per_m2": "The energy to part the interface into two relaxed slabs, with the film still strained.", "shortest_distance_across_A": "The shortest distance between an atom of the substrate and one of the film.", "contact_potential_eV": "The film's work function less the substrate's, on the bare faces that join."}, "search": ["the learned potential PET-MAD, with D3's dispersion, relaxed 32 placings of 4 pairs of endings, and has a work of separation of 3.47 J/m² for this one", "Nb₃Te ends, before relaxing and in one cell of its face, in Nb₂Te, Nb at 1.3 Å, Nb₂Te at 2.6 Å", "CuMnAs ends, before relaxing and in one cell of its face, in Cu₂, As at 1.7 Å, Mn at 2.1 Å", "the potential has no spin, and was given Ti in place of Mn", "in the search, magnetic CuMnAs kept its bulk's structure throughout"], "other_endings": ["in the same DFT with Nb₃Te ending in Nb, Nb₂Te at 1.3 Å, Nb at 2.6 Å, which ranks 0.20 J/m² behind: contact potential +1.06 eV and work of separation 3.08 J/m², with a bare work function of 3.81 eV for Nb₃Te and Cu–Nb nearest across (its joined cell's furthest atom, of Nb, moved 0.22 Å)", "in the same DFT with Nb₃Te ending in Nb, Nb₂Te at 1.3 Å, Nb at 2.6 Å and CuMnAs ending in As, Mn at 0.5 Å, Mn at 2.5 Å, As at 3.0 Å, which ranks 0.71 J/m² behind: contact potential +1.49 eV and work of separation 2.63 J/m², with a bare work function of 3.81 eV for Nb₃Te, a bare work function of 5.30 eV for CuMnAs and As–Nb nearest across (its joined cell's furthest atom, of Nb, moved 0.14 Å)"], "bonding": "shortest distance across 2.64 Å (Cu–Te, the film's atom first); contacts within 1.17 times their covalent radii and 0.7 Å of both atoms' shortest: Cu–Te 7.2 per nm² at 2.64 Å, Cu–Nb 36.2 per nm² at 2.75–3.36 Å", "magnetism": ["bulk CuMnAs is antiferromagnetic, with 4.0 µB on Mn, which came lowest from 8 collinear starts in VASP's r²SCAN before it was relaxed, by 18 meV for each magnetic atom; longer and non-collinear orders weren't tried, and the real crystal's may differ", "in our DFT code's spheres, which differ from VASP's, its magnetic atoms nearest the interface have 3.9 µB on Mn, against 3.8 µB on Mn at the bare face; inside the slab they have 3.8 to 3.9 µB on Mn", "CuMnAs's cells are counted as magnetic ones, and its slab's moments needn't cancel", "with spins started as in the bulk, the joined cell has −0.3 µB, and its parts 0.7"], "moments_of_the_structures_atoms_bohr_magnetons": [-0.01, -0.0, -0.0, 0.0, -0.0, 0.0, 0.0, -0.0, -0.01, -0.0, -0.01, -0.0, -0.01, -0.01, -0.01, -0.0, -0.01, -0.06, 0.01, -0.0, -0.09, 4.0, -3.89, 0.04, 0.01, 0.01, -0.0, 3.93, -3.86, -0.01, -0.02, -0.02, -0.09, 4.0, -3.89, 0.04, 0.01, 0.01, 0.0, 3.82, -3.94, -0.01, -0.03, -0.03], "structure": {"cell_A": [[5.254, 0.0, 0.0], [0.0, 5.254, 0.0], [0.0, 0.0, 38.4]], "symbols": "Nb Nb Nb Te Nb Nb Nb Te Nb Nb Nb Te Nb Nb Nb Te Nb Nb Nb Te As Mn Mn As Cu Cu As Mn Mn As Cu Cu As Mn Mn As Cu Cu As Mn Mn As Cu Cu", "substrate_atoms": 20, "positions_from_the_learned_potential_A": [[5.24, 2.62, 6.81], [2.62, 1.36, 8.06], [2.62, 3.9, 8.05], [5.25, 5.25, 7.78], [5.25, 2.63, 9.27], [1.3, 5.25, 10.55], [3.95, 0.0, 10.55], [2.63, 2.63, 10.64], [0.0, 2.63, 11.91], [2.63, 1.31, 13.22], [2.63, 3.94, 13.22], [0.0, 0.0, 13.22], [5.25, 2.62, 14.59], [1.32, 5.25, 15.79], [3.93, 5.25, 15.79], [2.62, 2.63, 15.82], [5.25, 2.61, 17.35], [2.62, 1.33, 18.38], [2.62, 3.93, 18.38], [5.24, 5.23, 18.32], [5.24, 1.34, 31.59], [5.24, 3.96, 31.1], [5.24, 1.34, 29.06], [5.24, 3.96, 28.57], [1.3, 0.02, 26.89], [3.93, 0.02, 26.89], [5.24, 1.34, 25.2], [5.24, 3.96, 24.72], [5.24, 1.34, 22.68], [5.24, 3.96, 22.19], [1.3, 0.02, 20.51], [3.93, 0.02, 20.51], [2.62, 3.96, 31.59], [2.62, 1.34, 31.1], [2.62, 3.96, 29.06], [2.62, 1.34, 28.57], [3.93, 2.65, 26.89], [1.3, 2.65, 26.89], [2.62, 3.96, 25.2], [2.62, 1.34, 24.72], [2.62, 3.96, 22.68], [2.62, 1.34, 22.19], [3.93, 2.65, 20.51], [1.3, 2.65, 20.51]], "relaxed_positions_A": [[5.24, 2.62, 6.81], [2.62, 1.36, 8.06], [2.62, 3.9, 8.05], [5.25, 5.25, 7.78], [5.25, 2.63, 9.27], [1.3, 5.25, 10.55], [3.95, 0.0, 10.55], [2.63, 2.63, 10.64], [0.0, 2.63, 11.91], [2.63, 1.31, 13.22], [2.63, 3.94, 13.22], [0.0, 0.0, 13.22], [5.25, 2.63, 14.59], [1.32, 5.25, 15.79], [3.93, 5.25, 15.79], [2.62, 2.63, 15.81], [5.25, 2.63, 17.34], [2.62, 1.34, 18.37], [2.62, 3.93, 18.36], [5.25, 5.26, 18.36], [5.24, 1.33, 31.58], [5.24, 3.95, 31.09], [5.24, 1.33, 29.05], [5.24, 3.95, 28.56], [1.3, 0.01, 26.88], [3.93, 0.01, 26.88], [5.24, 1.33, 25.15], [5.24, 3.96, 24.66], [5.24, 1.33, 22.64], [5.25, 3.93, 22.13], [1.39, 0.03, 20.6], [3.85, 0.03, 20.6], [2.62, 3.95, 31.58], [2.62, 1.33, 31.09], [2.62, 3.95, 29.05], [2.62, 1.33, 28.56], [3.93, 2.64, 26.88], [1.3, 2.64, 26.88], [2.62, 3.95, 25.18], [2.62, 1.32, 24.74], [2.62, 3.96, 22.67], [2.62, 1.38, 22.28], [3.92, 2.64, 20.42], [1.32, 2.64, 20.42]], "largest_force_eV_per_A": 0.049}, "run_times": ["structure search with the learned potential PET-MAD and D3 (44 atoms): 89 s on 16 vCPUs (Intel Xeon).", "r²SCAN+rVV10 relaxation of a slab in our DFT code, 7 runs (20 to 44 atoms): 34 to 506 s each on 16 vCPUs (AMD EPYC).", "r²SCAN+rVV10 single point of a slab in our DFT code, 6 runs (20 to 44 atoms): 18 to 220 s each on 16 vCPUs (AMD EPYC, Intel Xeon).", "r²SCAN+rVV10 single point of a slab in our DFT code (44 atoms): 767 s on 16 vCPUs (AMD EPYC)."]}